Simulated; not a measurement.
{"formula": "ZnO", "space_group": "R3m", "property": "orbital make-up of the electronic states", "method": {"name": "r²SCAN, with Löwdin's projections of the states", "program": "our DFT code", "known_error": "In our tests on 61 crystals, our DFT code and VASP agreed within 0.05 eV on a centre and 1 point on a share nine times in ten, but another choice of orbitals often changes a share by 10 to 60% of itself, and typically moves a centre by 0.1 eV, or by 0.3 for an early metal's d and 0.7 for a metal's p."}, "notes": ["Our DFT code projects the states on free atoms' orbitals, made orthogonal by Löwdin's method, and our own script averages over energy, so counts and shares are approximate.", "A shell's centre is the mean energy of the middle 80% of its filled states, over all its element's atoms, and its marks are the means around their 10% and 90% points. Its count includes its share of the bonds, so a formally empty shell has one too.", "What a shell has below the lowest energy that is counted, as in the 2s bands of N, O and F, is left out, so its count can be short.", "In our tests against measurement (in arXiv:1505.05245 and arXiv:2007.11150), r²SCAN put the d states of Zn and Cd 1.6 to 3.2 eV too high.", "Energies are from the valence-band top, and states are counted down to −12 eV, or −17 for Zn 3d. A shell may have gaps between its marks, so its centre is a mean and needn't be a level. Weight in a distant band can pull a mark far out, and the centre too.", "The shares of the highest filled and the lowest empty state are means over any states that are degenerate with them. Those within 0.3 eV can differ, since a flatter band nearby can outweigh that state.", "The remaining notes are on the crystal's structure and ground state.", "The gap of an oxide of Zn, Cd, In or tetravalent Sn in r²SCAN is often half the real one."], "caution": "Some of these results are doubtful; see the notes after them.", "values": {"filled_shells": {"Zn 3d": {"electrons_per_atom": 9.9, "centre_eV": -4.63, "lower_mark_eV": -5.8, "upper_mark_eV": -2.3}, "O 2p": {"electrons_per_atom": 5.4, "centre_eV": -3.14, "lower_mark_eV": -5.9, "upper_mark_eV": -0.8}}, "shares_within_0.3_eV_of_the_valence_band_top_percent": {"O 2p": 74, "Zn 3d": 25, "the rest": 1}, "shares_within_0.3_eV_of_the_conduction_band_bottom_percent": {"O 2p": 8, "Zn 3d": 1, "the rest": 91}, "shares_of_the_highest_filled_state_percent": {"O 2p": 74, "Zn 3d": 25, "the rest": 1}, "shares_of_the_lowest_empty_state_percent": {"the rest": 100}}, "structure": {"cell": {"a": 3.226, "c": 31.421}, "sites": [["Zn", "3a", 0, 0, 0], ["Zn", "3a", 0, 0, 0.1666], ["Zn", "3a", 0, 0, 0.4167], ["Zn", "3a", 0, 0, 0.5832], ["O", "3a", 0, 0, 0.0629], ["O", "3a", 0, 0, 0.2294], ["O", "3a", 0, 0, 0.4795], ["O", "3a", 0, 0, 0.6461]], "relaxed_in": "r²SCAN", "starting_structure": "a calculated one from the Open Quantum Materials Database"}, "ground_state": {"method": "r²SCAN", "program": "our DFT code", "energy_above_hull_meV_per_atom": 0, "magnetic_order": "none"}, "notes_on_the_results": {"notes": ["The rest of the states lies in shells that aren't named, such as most elements' outer s, or in no orbital, as between the atoms. At the conduction-band bottom it is so large that the named shells are a poor description. Most metals' empty p shells aren't projected on, so their neighbours' counts and shares take in part of that weight."]}, "run_times": {"this_property": ["Our DFT code, r²SCAN single point with density of states (8 atoms, 9×9×9 k-mesh, 20×20×20 k-mesh for the density of states): 27 s on 16 vCPUs (AMD EPYC)."]}}